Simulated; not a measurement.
{"formula": "CrFe3Al2", "space_group": "Cmmm", "property": "band gap", "method": {"name": "HSE06, without phonons or spin–orbit coupling", "program": "dft", "known_error": "In our tests HSE06 closed several narrow gaps, of up to 0.3 eV, and an optical one of 0.75 eV. A zero can also be false where the real crystal has a lower symmetry."}, "notes": ["The remaining notes are on the crystal's structure and ground state.", "r²SCAN puts the magnetic metals Cr, Fe and Co too low in energy beside many of their compounds, so one that has been made can seem unstable, most of all where that element is among its competing phases.", "r²SCAN can give a metal moments that are too large, or that the real one lacks, and can choose the wrong order."], "caution": "Some of these results are doubtful; see the notes after them.", "values": {"band_gap_eV": 0.0}, "structure": {"cell": {"a": 4.127, "b": 12.405, "c": 5.674}, "sites": [["Cr", "4i", 0, 0.161, 0], ["Fe", "4k", 0, 0, 0.2437], ["Fe", "8n", 0, 0.3287, 0.2361], ["Al", "2b", 0.5, 0, 0], ["Al", "2c", 0.5, 0, 0.5], ["Al", "4j", 0, 0.1653, 0.5]], "relaxed_in": "r²SCAN", "starting_structure": "a calculated one from the Alexandria database"}, "ground_state": {"method": "r²SCAN", "program": "dft", "energy_above_hull_meV_per_atom": 162, "band_gap_eV": 0.0, "magnetic_order": "antiferromagnetic"}, "notes_on_the_results": {"notes": ["HSE06's result is from a start with a U on the d or f orbitals (but none in the result), which ends 42 meV per atom below the usual start, with no atom moved.", "The moments change markedly in HSE06: one on Cr is 2.27 μB, against 0.56 μB in r²SCAN.", "The remaining notes are on the crystal's structure and ground state.", "In its magnetic order, a distortion strains the crystal by up to 1.5% and shifts atoms by up to 0.02 Å, which is averaged out in the structure that is given."]}, "run_times": {"this_property": ["HSE06 single point with band energies, 2 runs (24 atoms, 75 k-points, bands at 12 k-points, spin-polarised): 40 to 53 min each on 32 vCPUs.", "HSE06 single point (24 atoms, 75 k-points, spin-polarised): 86 min on 16 vCPUs (AMD EPYC).", "Together these used 73 vCPU-hours."]}}